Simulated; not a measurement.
{"formula": "LiBa2AsO", "space_group": "P2_1/m", "property": "spin–orbit splittings at the band edges", "method": {"name": "r²SCAN with spin–orbit coupling", "program": "dft", "known_error": "In our tests on 11 semiconductors with no atom heavier than tellurium, r²SCAN's split-off energies were typically 5% under the measured ones (in Carrier and Wei, arXiv:cond-mat/0403409), while its gaps are usually too narrow, and its spin splittings have had only one test against measurement (Sakano et al., arXiv:1205.3005)."}, "notes": ["The bands, and so the gap, were made self-consistent with spin–orbit coupling, with no atom moved.", "The crystal has an inversion, which with time reversal keeps every level twofold, so no band's spins are split.", "Coordinates of k are in the reciprocal axes of the conventional cell.", "The remaining notes are on the crystal's structure and ground state.", "The gap in r²SCAN+rVV10 is typically 20 to 30% too narrow, by our tests."], "structure": {"cell": {"a": 6.961, "b": 4.332, "c": 8.576, "beta": 107.48}, "sites": [["Li", "2e", 0.0537, 0.25, 0.2497], ["Ba", "2e", 0.6893, 0.25, 0.8867], ["Ba", "2e", 0.7151, 0.25, 0.4601], ["As", "2e", 0.1578, 0.25, 0.8002], ["O", "2e", 0.3322, 0.25, 0.3352]], "relaxed_in": "r²SCAN+rVV10", "starting_structure": "a calculated one from the Alexandria database"}, "values": {"r²SCAN_gap_without_the_coupling_eV": 1.22, "r²SCAN_gap_with_the_coupling_eV": 1.21, "valence_top_at": "near k = (0.26, 0, −0.01)", "conduction_bottom_at": "Γ", "valence_spin_splitting_meV": 0, "valence_spin_splitting_coefficient_α_eV_Å": 0, "conduction_spin_splitting_meV": 0, "conduction_spin_splitting_coefficient_α_eV_Å": 0}, "ground_state": {"method": "r²SCAN+rVV10", "program": "dft", "energy_above_hull_meV_per_atom": 26, "magnetic_order": "none"}, "notes_on_the_results": {"notes": ["Without the coupling, neither edge is a threefold level that lies clear of the other bands, so no split-off energy is given."]}, "run_times": {"this_property": ["r²SCAN single point, 2 runs (10 atoms): 4 s (36 k-points) and 9 s (144 k-points) on 4 vCPUs (AMD EPYC).", "r²SCAN single point with band energies (10 atoms, 36 k-points, bands at 97 k-points): 10 s on 16 vCPUs (Intel Xeon).", "r²SCAN single point with band energies (10 atoms, 36 k-points, bands at 16 k-points): 11 s on 4 vCPUs (Intel Xeon).", "r²SCAN+SOC single point with band energies (10 atoms, 36 k-points, with a search for the band edges over many further k-points): 8 s on 16 vCPUs (AMD EPYC).", "Together these used 6.4 vCPU-minutes."]}}